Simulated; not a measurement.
{"formula": "SrCaZn2F8", "space_group": "I-4", "property": "surface energy and band edges", "of": {"face": "(1 1 2)", "terminations": ["F, with F at 0.40 Å and F at 0.49 Å beneath it as cut", "F, with F at 0.38 Å and F at 0.50 Å beneath it as cut"]}, "method": {"name": "r²SCAN on a slab, with HSE06 for the band edges that are marked so", "program": "dft", "known_error": "In our tests on ten faces, ionisation energies were on average 0.4 eV off in HSE06 and 0.8 in r²SCAN, and up to 1.1 and 1.7 too low (MgO), and seven faces' affinities 0.3 and 0.4 eV off on average, and up to 0.9 and 1.2; the surface energy is untested."}, "notes": ["The band edges are the crystal's own, and leave out the face's states in the gap, which either side may hold.", "The cut breaks 3.9 Ca–F (2.35 to 2.38 Å), 3.9 Sr–F (2.45 to 2.49 Å) and 3.9 Zn–F (1.92 Å) bonds per nm², for the two new faces together.", "The slab's two sides differ, so its energy and stress are their means, and any pair of numbers is in the order of the terminations.", "The slab is bare and stoichiometric. A learned potential (PET-OMat) chose its cut and starting positions, from which r²SCAN relaxed it, with its middle held. A reconstruction may have been missed.", "The remaining notes are on the crystal's structure and ground state.", "The gap of a halide in r²SCAN is typically 25 to 35% too narrow, by our tests."], "values": {"mean_surface_energy_J_per_m2": 0.58, "ionisation_energy_eV": [8.95, 8.95], "electron_affinity_eV": [3.07, 3.07], "ionisation_energy_hse06_eV": [10.22, 10.21], "electron_affinity_hse06_eV": [2.63, 2.62], "filled_surface_states_above_valence_top_eV": 0.79, "mean_tensile_surface_stress_averaged_over_directions_N_per_m": 0.8, "outer_atoms_move_out_from_slab_middle_A": [{"F": 0.07}, {"F": 0.01}]}, "structure": {"cell": {"a": 5.352, "c": 11.311}, "sites": [["Sr", "2a", 0, 0, 0], ["Ca", "2c", 0, 0.5, 0.25], ["Zn", "2b", 0, 0, 0.5], ["Zn", "2d", 0, 0.5, 0.75], ["F", "8g", 0.1619, 0.258, 0.4096], ["F", "8g", 0.1804, 0.756, 0.8332]], "relaxed_in": "r²SCAN", "starting_structure": "a calculated one from the Alexandria database", "slab": {"atoms": 72, "thickness_A": 18.9, "surface_cell": {"a": 6.8, "b": 7.57, "gamma": 90.0}}}, "ground_state": {"method": "r²SCAN", "program": "dft", "energy_above_hull_meV_per_atom": 20, "magnetic_order": "none"}, "run_times": {"this_property": ["The learned potential PET-OMat, first guess at the structure, which DFT may not use (12 atoms): 12 s on 4 vCPUs (Intel Xeon).", "The learned potential PET-OMat, screening and relaxations of candidate slabs, 3 runs (at most 128 atoms): from 1.7 min (1 face) to 8.1 min (12 faces) on 16 vCPUs (AMD EPYC), summing to 12 min.", "r²SCAN single point, 12 runs (cell with vacuum): from 10 s (48 atoms, 4 k-points) to 29 s (72 atoms, 9 k-points) on 16 vCPUs (AMD EPYC), summing to 3.9 min.", "r²SCAN single point, 7 runs: from 13 s (12 atoms, 60 k-points) to 52 s (36 atoms, 6 k-points, cell with vacuum) on 4 vCPUs, summing to 3.2 min.", "r²SCAN relaxation in a fixed cell, 8 runs (9 k-points, cell with vacuum): from 13 s (24 atoms, 5 steps) to 74 s (72 atoms, 7 steps) on 16 vCPUs, summing to 5.3 min.", "r²SCAN single point with band energies, 4 runs (cell with vacuum): from 65 s to 89 s (both of those: 60 atoms, 12 k-points, bands at 29 k-points) on 16 vCPUs, summing to 4.9 min.", "r²SCAN single point with band energies, 2 runs (12 atoms, bands at 1 k-point): 7 s (4×4×4 k-mesh) and 8 s (32 k-points) on 4 vCPUs.", "HSE06 single point, 5 runs: from 10 s (12 atoms, 32 k-points) to 45 s (36 atoms, 6 k-points, cell with vacuum) on 16 vCPUs (AMD EPYC), summing to 2.6 min.", "Together these used 7.8 vCPU-hours.", "These runs were for 4 cuts of its faces together."]}}